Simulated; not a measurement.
{"formula": "Bi4O7", "space_group": "P-1", "property": "band gap", "method": {"name": "HSE06, without phonons or spin–orbit coupling, but for the values that name the coupling", "program": "dft", "known_error": "In our tests on 150 semiconductors to which it gave 1 to 4 eV, HSE06 missed the measured gap by 0.3 eV on average, and was up to about 1 eV too narrow in ionic ones."}, "notes": ["HSE06's band edges were sought on its k-mesh, at points where the ground state's bands lie at or near their edges, and where its own levels pointed to a narrower gap. So a place that symmetry doesn't fix is usually taken from those bands, and is only rough.", "The change that spin–orbit coupling makes to the gap is from HSE06 made self-consistent with it.", "Coordinates of k are in the reciprocal axes of the conventional cell."], "structure": {"cell": {"a": 6.77, "b": 7.01, "c": 7.816, "alpha": 72.7, "beta": 88.79, "gamma": 76.6}, "sites": [["Bi", "1a", 0, 0, 0], ["Bi", "1b", 0, 0, 0.5], ["Bi", "2i", 0.2635, 0.4889, 0.3809], ["Bi", "2i", 0.2737, 0.5203, 0.8749], ["Bi", "2i", 0.4842, 0.0067, 0.7586], ["O", "2i", 0.1115, 0.9113, 0.7733], ["O", "2i", 0.102, 0.6819, 0.535], ["O", "2i", 0.1068, 0.6836, 0.1302], ["O", "2i", 0.2859, 0.0462, 0.4371], ["O", "2i", 0.2842, 0.0677, 0.0237], ["O", "2i", 0.4758, 0.376, 0.6905], ["O", "2i", 0.4739, 0.3386, 0.132]], "relaxed_in": "r²SCAN", "starting_structure": "a measured one from the Crystallography Open Database"}, "values": {"band_gap_eV": 2.19, "gap_type": "indirect", "valence_top_at": "near k = (−0.21, 0.24, 0.01)", "conduction_bottom_at": "zone-boundary point k = (0.5, 0.5, 0)", "least_direct_gap_eV": 2.33, "least_direct_gap_at": "near k = (0.33, 0.33, 0)", "band_gap_with_spin_orbit_eV": 2.14, "least_direct_gap_with_spin_orbit_eV": 2.27}, "measured": ["Measured: band gap 1.82 eV (powder, UV-vis diffuse reflectance).", "Measured: band gap 1.89 eV (optical gap quoted from earlier work)."], "ground_state": {"method": "r²SCAN", "program": "dft", "energy_above_hull_meV_per_atom": 0, "band_gap_eV": 1.53, "band_gap_with_spin_orbit_eV": 1.49, "magnetic_order": "none"}, "run_times": {"this_property": ["HSE06 single point with band energies, 2 runs (22 atoms): 92 s (12 k-points, bands at 3 k-points) and 4.7 min (36 k-points, bands at 5 k-points) on 16 vCPUs.", "HSE06+SOC single point with band energies (22 atoms, 12 k-points, bands at 3 k-points): 3.9 min on 32 vCPUs (AMD EPYC).", "Together these used 3.7 vCPU-hours."]}}